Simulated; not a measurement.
{"formula": "SrSnSe2", "space_group": "Cm", "property": "second-order optical susceptibility", "method": {"name": "r²SCAN perturbation theory to third order, for the electrons at low frequency with the ions held, on the structure from r²SCAN+rVV10", "program": "The DFT code, with our own scripts for the figures over directions", "known_error": "The error of these figures isn't known, since our tests against measurement counted no such run."}, "notes": ["The response has local fields but no excitons, and keeps r²SCAN's own gap, which is about 0.6 eV on its k-mesh, though a mesh can miss the band edges.", "Where a cation has a lone pair, as Pb, Bi and Sn can, r²SCAN can greatly overstate the polar distortion, as it did in PbTiO₃ and Sn₂P₂S₆.", "The values leave out spin–orbit coupling."], "caution": "Some of these results are doubtful; see the notes after them.", "structure": {"cell": {"a": 6.189, "b": 6.137, "c": 6.192, "beta": 89.62}, "sites": [["Sr", "2a", 0, 0, 0], ["Sn", "2a", 0.4827, 0, 0.5201], ["Se", "2a", 0.0305, 0, 0.5023], ["Se", "2a", 0.4986, 0, 0.9703]], "relaxed_in": "r²SCAN+rVV10", "starting_structure": "a calculated one from the Alexandria database"}, "values": {"powder_d_pm_per_V": null, "largest_d_with_pump_and_harmonic_polarised_alike_pm_per_V": null}, "ground_state": {"method": "r²SCAN+rVV10", "program": "dft", "energy_above_hull_meV_per_atom": 18, "magnetic_order": "none"}, "notes_on_the_results": {"notes": ["This run failed a check, so its figures are only in these notes, as calculated, and aren't given as values. In r²SCAN+rVV10 the least direct gap is only 0.55 eV, under our limit of 0.7 eV, below which a response of third order depends strongly on the gap, and may not be converged.", "d = χ⁽²⁾/2 in pm/V, with x, y and z along a, b and c: d₁₁ = +670, d₁₂ = −335, d₃₃ = −120, d₃₂ = −73.5, d₃₁ = −39.7, d₁₃ = +24.9, and symmetry gives the rest.", "Kurtz and Perry's root mean square over orientations, as for a powder, is 331 pm/V. With the pump and its harmonic polarised alike, d reaches 674 pm/V, at θ = 86° from z and φ = 180° from x.", "The electrons' refractive index at low frequency is 3.153 for light polarised at θ = 5° from z and φ = 180° from x; 3.326 at θ = 85° from z and φ = 0° from x; 3.882 along b (x lies along a, and z is normal to a and b). Miller's ratio, the powder's d over the cube of the mean susceptibility of 11.0, is 0.247 pm/V. The run bounds its own numerical error at 2.09 pm/V in an entry of d.", "A vibration at Γ is imaginary, at 29i cm⁻¹, so in r²SCAN+rVV10 the crystal would distort, unless zero-point motion or heat holds it. The values are for the structure as it stands.", "The remaining notes are on the crystal's structure and ground state.", "At its size, the gap in r²SCAN+rVV10 is typically 20 to 40% too narrow, by our tests, and can be under half the real one."]}, "run_times": {"this_property": ["r²SCAN DFPT Raman tensors and χ⁽²⁾ with their ground state (4 atoms, 144 k-points, 1,690-point k-mesh for the density and further k-points of its own for the field's response): 9.4 min on 16 vCPUs (AMD EPYC)."]}}